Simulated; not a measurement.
{"formula": "Ti4AsTe5", "space_group": "C2/m", "property": "optical response and colour of a metal", "method": {"name": "r²SCAN", "program": "dft", "known_error": "In our tests on 21 metals, its reflectance near 633 nm missed the measured one by 4 percentage points in the median, but by 19 to 28 in copper, TiN and AuAl₂, and in an earlier test by 38 in VN."}, "notes": ["The spectrum is that of independent particles, without local fields or spin–orbit coupling. The free electrons' damping isn't calculated, but taken as 0.1 eV. The transitions between bands are smeared by 0.1 eV, and their lifetimes, which would smooth peaks and dips, are left out.", "A reflectance is a flat surface's at normal incidence, and the colour is that of its mirror reflection in daylight. They and ε are means over polarisations. The film is free-standing and has that mean ε, and the sunlight is AM1.5G. The sphere is far smaller than the wavelength, and a value for a range is a mean over photon energy. The dip is the lowest clear local minimum from 390 to 750 nm, and its place is only rough.", "The lowest plasmon is taken as the first energy at which ε₁ rises through zero with an ε₂ under 2, or under 5 if that zero is sharp. The strongest peak of energy loss can lie far higher. Over 8 eV ε₁ often grazes zero, so the plasmon can be many eV wide, and another zero could have counted. Its energy hasn't been tested against measurement."], "structure": {"cell": {"a": 16.984, "b": 3.754, "c": 7.823, "beta": 102.18}, "sites": [["Ti", "4i", 0.1501, 0, 0.0739], ["Ti", "4i", 0.4988, 0, 0.2222], ["As", "2a", 0, 0, 0], ["Te", "2c", 0, 0, 0.5], ["Te", "4i", 0.3289, 0, 0.1738], ["Te", "4i", 0.3366, 0, 0.6652]], "relaxed_in": "r²SCAN", "starting_structure": "a calculated one from the Alexandria database"}, "values": {"unscreened_plasma_energy_of_free_electrons_eV": 2.05, "least_unscreened_plasma_energy_over_polarisations_eV": 1.17, "polarisation_of_plasmon_and_onset": "in the direction in which the crystal conducts best", "lowest_plasmon_eV": 17.87, "interband_onset_eV": null, "reflectance_percent": {"450 nm": 39, "550 nm": 34, "633 nm": 40, "650 nm": 41}, "permittivity_at_633_nm": {"ε1": 2.3, "ε2": 11}, "dip_in_reflectance": {"wavelength_nm": 560, "reflectance_percent": 34}, "interband_ε2": {"0.5 eV": 20, "0.75 eV": 25, "1 eV": 36, "1.25 eV": 26, "1.5 eV": 16, "2 eV": 10, "3 eV": 13, "5 eV": 7.2}, "colour_CIELAB": {"L*": 66, "a*": 5, "b*": -4, "C*": 7}, "sunlight_absorbed_by_an_opaque_piece_percent": 53, "daylight_through_a_10_nm_film_percent": 42, "width_of_hyperbolic_range_eV": 0.0, "absorption_of_a_small_sphere_in_water_um2_per_um3": {"400 to 700 nm": 15, "700 to 1350 nm": 7.0}, "mean_interband_ε2_from_800_to_2500_nm": 26}, "ground_state": {"method": "r²SCAN", "program": "dft", "energy_above_hull_meV_per_atom": 71, "magnetic_order": "none"}, "notes_on_the_results": {"notes": ["The free electrons' plasma energy is 2.05 eV (2.9 along b, 1.6 along a and 1.2 perpendicular to the ab plane). The plasmon is given for light polarised in the direction in which the crystal conducts best. That polarisation's ε₁ first rises through zero at 0.63 eV, but with an ε₂ of 28 that is too damped to count as a plasmon. The lowest zero that is sharp, or has little loss, is the plasmon at 17.87 eV.", "Up to 8 eV, the mean ε₂ of the transitions between bands has local peaks of 36 at 1.0 eV and 13 at 3.1 eV. For light polarised in the direction in which the crystal conducts best, the ε₂ of the transitions between bands is already over 1 at 0.3 eV, the lowest energy that is looked at, so no onset is given. A clear window, in which it stays under 1 just above the plasmon, is looked for only where the plasmon lies under 5 eV.", "At 633 nm, depending on the polarisation, the reflectance runs from 38 to 43%, a contrast of 5 points.", "Between 0.5 and 5 eV, a small sphere of it in water absorbs with its most prominent peak at 2.04 eV, where its cross-section for each volume is 16 μm² per μm³ and ε is 1.6 + 8.3i for the polarisation that absorbs most. By 5 eV that cross-section has risen further, to 68. The sphere's plasmon needs ε₁ near −3.5 and a small ε₂.", "From 3.75 eV to 5.07 eV, ε₁ is negative for one polarisation and positive for another, and that is the widest of several such stretches. But to count as hyperbolic it has to be larger in size than ε₂ in both, and no such range is 0.05 eV wide. Within that stretch it comes nearest at 4.68 eV, where ε is −1.4 + 8.6i along b and 1.0 + 7.8i at 37° from c."]}, "run_times": {"this_property": ["r²SCAN single point with independent-particle optics (10 atoms, 288 k-points, 144-point k-mesh for the optics, 160 bands, k·p interpolation between the k-points): 45 s on 16 vCPUs (AMD EPYC)."]}}